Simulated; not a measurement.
{"formula": "C6H4CsNO3", "space_group": "P2_1/c", "property": "spin–orbit splittings at the band edges", "method": {"name": "r²SCAN with spin–orbit coupling", "program": "dft", "known_error": "In our tests on 11 semiconductors with no atom heavier than tellurium, r²SCAN's split-off energies were typically 5% under the measured ones (in Carrier and Wei, arXiv:cond-mat/0403409), while its gaps are usually too narrow, and its spin splittings have had only one test against measurement (Sakano et al., arXiv:1205.3005)."}, "notes": ["The bands, and so the gap, were made self-consistent with spin–orbit coupling, with no atom moved.", "The crystal has an inversion, which with time reversal keeps every level twofold, so no band's spins are split.", "Coordinates of k are in the reciprocal axes of the conventional cell.", "The remaining notes are on the crystal's structure and ground state.", "The gap in r²SCAN+rVV10 is typically 20 to 30% too narrow, by our tests."], "caution": "The crystal's structure or ground state is in some doubt; see the notes after the results.", "structure": {"cell": {"a": 8.124, "b": 7.637, "c": 11.691, "beta": 91.81}, "sites": [["Cs", "4e", 0.0095, 0.1448, 0.1293], ["C", "4e", 0.2112, 0.6348, 0.1298], ["C", "4e", 0.2638, 0.1539, 0.3862], ["C", "4e", 0.337, 0.0095, 0.3405], ["C", "4e", 0.3615, 0.2038, 0.93], ["C", "4e", 0.397, 0.6327, 0.1226], ["C", "4e", 0.4906, 0.0041, 0.6632], ["O", "4e", 0.1438, 0.4945, 0.1576], ["O", "4e", 0.1415, 0.7204, 0.6112], ["O", "4e", 0.3035, 0.0677, 0.9731], ["N", "4e", 0.4704, 0.7235, 0.5788], ["H", "4e", 0.131, 0.1659, 0.3904], ["H", "4e", 0.2613, 0.5952, 0.8044], ["H", "4e", 0.3979, 0.6213, 0.5483], ["H", "4e", 0.4294, 0.1172, 0.6975]], "relaxed_in": "r²SCAN+rVV10", "starting_structure": "a measured one from the Crystallography Open Database"}, "values": {"r²SCAN_gap_without_the_coupling_eV": 2.99, "r²SCAN_gap_with_the_coupling_eV": 2.99, "valence_top_at": "near k = (0.5, 0.42, 0)", "conduction_bottom_at": "zone-boundary point k = (0.5, 0, 0)", "valence_spin_splitting_meV": 0, "valence_spin_splitting_coefficient_α_eV_Å": 0, "conduction_spin_splitting_meV": 0, "conduction_spin_splitting_coefficient_α_eV_Å": 0}, "ground_state": {"method": "r²SCAN+rVV10", "program": "dft", "energy_above_hull_meV_per_atom": 153, "magnetic_order": "none"}, "notes_on_the_results": {"notes": ["Without the coupling, neither edge is a threefold level that lies clear of the other bands, so no split-off energy is given.", "The remaining notes are on the crystal's structure and ground state.", "Its volume ends 5% smaller than in the measured structure from which it began."]}, "run_times": {"this_property": ["r²SCAN single point, 2 runs (60 atoms): 10 s (18 k-points) and 18 s (60 k-points) on 16 vCPUs (AMD EPYC).", "r²SCAN single point with band energies, 3 runs (60 atoms, 18 k-points): from 13 s (bands at 8 k-points) to 26 s (bands at 48 k-points) on 16 vCPUs (AMD EPYC), summing to 58 s.", "r²SCAN+SOC single point with band energies (60 atoms, 18 k-points, with a search for the band edges over many further k-points): 73 s on 16 vCPUs (AMD EPYC).", "Together these used 42 vCPU-minutes."]}}